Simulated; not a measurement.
{"formula": "Na4PdU3N8", "space_group": "C2/m", "property": "electric field gradients and quadrupole couplings", "method": {"name": "r²SCAN", "program": "dft", "known_error": "In our tests on 74 crystals, 83 quadrupole couplings of various elements lay typically 10% from the measured ones, and within 25% four times in five, though small ones can be far off."}, "notes": ["The gradients are for atoms at rest. Vzz is the tensor's principal value of largest size. A coupling is the size of eQVzz/h, for the isotope's tabulated quadrupole moment Q (Stone, IAEA, INDC(NDS)-0833, 2021). A site's number counts its element's sites in the structure's order.", "Spin–orbit coupling is left out, which can move the gradients at and beside U. In our tests it moved some heavy elements' by next to nothing, and Bi's in Bi₂Se₃ by over half.", "The remaining notes are on the crystal's structure and ground state.", "One of its competing phases is an azide, and r²SCAN makes azides too stable beside N₂. So an azide can seem stable though the real one would release energy by giving off N₂.", "In our tests against measurement, r²SCAN bound U₂N₃ too strongly, by 0.12 to 0.15 eV per atom, though it had UN's formation energy right.", "With spin–orbit coupling a gap in r²SCAN is usually too narrow, so it needn't be nearer the real one than the gap without."], "caution": "Some of these results are doubtful; see the notes after them.", "values": {"sites": {"Na1": {"Vzz_1e21_V_per_m2": 1.05, "asymmetry": 0.91, "Vzz_axis": "at 85° to its shortest bond (to N)", "isotope": "23Na", "quadrupole_coupling_size_MHz": 2.64, "highest_NQR_line_MHz": 1.49}, "Na2": {"Vzz_1e21_V_per_m2": -1.56, "asymmetry": 0.13, "Vzz_axis": "at 15° to its shortest bond (to N)", "isotope": "23Na", "quadrupole_coupling_size_MHz": 3.93, "highest_NQR_line_MHz": 1.97}, "Na3": {"Vzz_1e21_V_per_m2": -1.22, "asymmetry": 0.82, "Vzz_axis": "at 18° to its shortest bond (to N)", "isotope": "23Na", "quadrupole_coupling_size_MHz": 3.08, "highest_NQR_line_MHz": 1.7}, "Pd": {"Vzz_1e21_V_per_m2": null}, "U1": {"Vzz_1e21_V_per_m2": null}, "U2": {"Vzz_1e21_V_per_m2": null}, "N1": {"Vzz_1e21_V_per_m2": -1.39, "asymmetry": 0.6, "isotope": "14N", "quadrupole_coupling_size_MHz": 0.687, "highest_NQR_line_MHz": 0.618}, "N2": {"Vzz_1e21_V_per_m2": -1.22, "asymmetry": 0.65, "isotope": "14N", "quadrupole_coupling_size_MHz": 0.602, "highest_NQR_line_MHz": 0.549}, "N3": {"Vzz_1e21_V_per_m2": 3.19, "asymmetry": 0.69, "isotope": "14N", "quadrupole_coupling_size_MHz": 1.58, "highest_NQR_line_MHz": 1.46}}}, "structure": {"cell": {"a": 12.425, "b": 6.549, "c": 6.656, "beta": 122.55}, "sites": [["Na", "2a", 0, 0, 0], ["Na", "2b", 0, 0.5, 0], ["Na", "4e", 0.25, 0.25, 0], ["Pd", "2c", 0, 0, 0.5], ["U", "2d", 0, 0.5, 0.5], ["U", "4f", 0.25, 0.25, 0.5], ["N", "4i", 0.2707, 0, 0.3056], ["N", "4i", 0.2772, 0, 0.7172], ["N", "8j", 0.0316, 0.256, 0.3282]], "relaxed_in": "r²SCAN", "starting_structure": "a calculated one from the Alexandria database"}, "ground_state": {"method": "r²SCAN", "program": "dft", "energy_above_hull_meV_per_atom": 68, "magnetic_order": "none"}, "notes_on_the_results": {"notes": ["In 10²¹ V/m², Vzz comes out as −11.4 (asymmetry 0.23) at Pd. That isn't given as a value, since it's what is left of large parts that cancel, on which our codes have disagreed.", "In 10²¹ V/m², Vzz comes out as +72.7 (asymmetry 0.10) at U1 and −81.8 (asymmetry 0.45) at U2. That isn't given as a value, since the f shell may be partly filled, and this calculation can't be relied on for which of its orbitals are filled.", "Where the asymmetry is near 1, Vzz's sign and axis say little.", "The remaining notes are on the crystal's structure and ground state.", "At its size, the gap in r²SCAN is typically 20 to 40% too narrow, by our tests, and can be under half the real one."]}, "run_times": {"this_property": ["r²SCAN single point with electric field gradients (16 atoms, 180 k-points): 37 s on 16 vCPUs (Intel Xeon)."]}}